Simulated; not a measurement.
{"formula": "Sr2AgZnF8", "space_group": "P-1", "property": "effective masses", "method": {"name": "r²SCAN without spin–orbit coupling or phonons, as the bare bands' conductivity masses, averaged over each edge's carriers at 300 K", "program": "The DFT code and BoltzTraP2 26.3.1", "known_error": "We have no test on magnets or on bands as narrow as its electrons' and holes', whose masses depend strongly on the functional, and whose real carriers often hop as small polarons."}, "notes": ["A carrier's mass is the harmonic mean over directions.", "The distance to the next band is the least at one k-point, among the states within 0.1 eV of the edge.", "A density-of-states mass is that of one band with both spins which would hold as many carriers.", "The moments are held in their order, which a real crystal may have lost at 300 K. Another order, even of nearly the same energy, can halve or double a heavy mass.", "Values are capped at 50 mₑ. A heavier mass is only rough, and the interpolation's noise can make it far too light.", "Coordinates of k are in the reciprocal axes of the conventional cell.", "The remaining notes are on the crystal's structure and ground state.", "r²SCAN can choose the wrong magnetic order, or give one to a crystal that really has none."], "caution": "Some of these results are doubtful; see the notes after them.", "values": {"electron_mass_mₑ": 22, "electron_masses_by_direction_mₑ": {"along [1−10]": 7.9, "at 17° from [110]": "over 50", "at 6° from c": "over 50"}, "electron_density_of_states_mass_mₑ": 15, "effective_density_of_conduction_states_at_300_K_per_cm3": 1.5e+21, "conduction_bottom_at": "near k = (0.25, 0.3, 0.53)", "distance_to_the_next_conduction_band_of_its_spin_eV": 3.22, "distance_to_the_conduction_bottom_of_the_other_spin_eV": 3.18, "hole_mass_mₑ": 15, "hole_masses_by_direction_mₑ": {"at 2° from [1−10]": 6.1, "at 21° from [11−1]": 36, "at 9° from [101]": "over 50"}, "hole_density_of_states_mass_mₑ": 9.7, "effective_density_of_valence_states_at_300_K_per_cm3": 7.6e+20, "valence_top_at": "zone-boundary point k = (0.5, 0, 0)", "distance_to_the_next_valence_band_of_its_spin_eV": 0.58, "distance_to_the_valence_top_of_the_other_spin_eV": 0.58}, "structure": {"cell": {"a": 4.097, "b": 5.474, "c": 8.124, "alpha": 82.49, "beta": 88.67, "gamma": 82.14}, "sites": [["Ag", "1a", 0, 0, 0], ["Sr", "2i", 0.4995, 0.4957, 0.2561], ["Zn", "1b", 0, 0, 0.5], ["F", "2i", 0.0534, 0.2351, 0.3015], ["F", "2i", 0.0553, 0.2362, 0.7769], ["F", "2i", 0.4086, 0.7732, 0.4719], ["F", "2i", 0.4328, 0.7561, 0.9762]], "relaxed_in": "r²SCAN", "starting_structure": "a calculated one from the Alexandria database"}, "ground_state": {"method": "r²SCAN", "program": "dft", "energy_above_hull_meV_per_atom": 61, "magnetic_order": "ferromagnetic", "kind_of_order_is_decided_in_this_method": false}, "notes_on_the_results": {"notes": ["Electrons, whose edge lies at a point near k = (0.25, 0.3, 0.53): 7.92 mₑ along [1−10], 130 at 17° from [110] and 420 at 6° from c, with a harmonic mean of 22.0. Their density-of-states mass, that of one band with both spins which would hold as many carriers as all their valleys do, is 15.1 mₑ. At the edge's own wavevector, the next band of its spin lies 4.96 eV higher. Among the states within 0.1 eV of the edge, that vertical distance falls to about 3.22 eV. The other spin's edge lies about 3.18 eV higher.", "Holes, whose edge lies at the zone-boundary point k = (0.5, 0, 0): 6.13 mₑ at 2° from [1−10], 35.5 at 21° from [11−1] and 140 at 9° from [101], with a harmonic mean of 15.1. Their density-of-states mass, that of one band with both spins which would hold as many carriers as all their valleys do, is 9.69 mₑ. At the edge's own wavevector, the next band of its spin lies 0.62 eV lower. Among the states within 0.1 eV of the edge, that vertical distance falls to about 0.58 eV. The other spin's edge lies about 0.58 eV lower.", "HSE06 puts the conduction bottom at zone-boundary point k = (0.5, 0.5, 0.5), so the electrons' masses may differ from these.", "The gap of these bands, 1.31 eV, is well under HSE06's, 3.06, so their edges may be other states than the real ones, or have other shapes.", "The remaining notes are on the crystal's structure and ground state.", "The magnetic order is undecided, since the lowest states are too close to rank with confidence.", "The gap depends on the order: in r²SCAN and on the same k-points, another state, with opposed spins and no net moment, has a gap that is 0.08 eV wider.", "Without a U, the gap in r²SCAN of a compound with moments on an open d shell can be several times too narrow."]}, "run_times": {"this_property": ["r²SCAN single point with band energies, 5 runs (12 atoms, 216 k-points, spin-polarised): from 15 s (bands at 1 k-point) to 67 s (bands at 320 k-points) on 16 vCPUs (AMD EPYC), summing to 3.0 min.", "BoltzTraP2, band interpolation and Boltzmann transport (12 atoms, 2 bands, 428 irreducible k-points): 5 s on 4 vCPUs (AMD EPYC).", "Together these used 49 vCPU-minutes."]}}